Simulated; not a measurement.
{"material": "amorphous SiO₂/largely crystalline HfO₂ with an oxide layer of 75% Tl and 25% Ti", "family": "dipole layers between amorphous silica and largely crystalline hafnia", "design": {"dopant": "Tl", "codopant": "Ti", "share": 25}, "added_cations_1e14_per_cm2": {"Ti": 1.81, "Tl": 5.44}, "method": "Learned potentials made this structure. NEP89 quenched the two films, and PET-MAD relaxed them, and then, with every mass set to 25 u, melted the middle of the stack at 5000 K, held it at 3200 K for 4.5 ps, cooled it to 1400 K in 9 ps and then to 100 K, and relaxed it. r²SCAN at 500 eV (PAW, Γ point, dipole correction) then relaxed it for up to 12 steps, towards 0.12 eV/Å. Atoms tagged 0 stayed where the potentials put them, and those tagged 2 moved as one body. The undoped stacks' and crystalline oxides' values were calculated beforehand in the DFT code, with the same PAW files. A threshold shift is the vacuum step of a blank, which is the same stack with a layer of HfO₂, less this stack's.", "check_against_measurements": "This method missed its check: for six elements, differences between mean shifts were 0.32 V off, where 0.25 was allowed and predicting no change gives 0.44. That supports a large change's direction, and not its size. The other quantities are unchecked. Measured with Ti alone, in other stacks: about +0.25 V for 1 nm of its oxide (Maeng et al., Applied Physics Letters 96, 082905, 2010). No measured shift was compared for Tl.", "limits": "There is no silicon channel, gate metal or fixed charge, and the layer was put at the interface by hand. The potentials have no explicit long-range electrostatics. PET-MAD's energies favour large dipoles more than r²SCAN's do, so it probably exaggerates differences between layers. The slab's free faces can set its gap. The melt's height is fixed by an assumed volume for each oxide, which the added thickness mostly repeats.", "note": "This is one small glass. Its step scatters from glass to glass by 0.6 to 1.2 V, depending on the layer, so only the mean of many is a prediction. A state's shares are as the DFT code divides it among the atoms, and another division would give other shares.", "zero_of_the_shifts": "The blank only adds HfO₂ to HfO₂, which should shift nothing, yet its vacuum step lies 0.26 ± 0.05 V from that of the stack with no layer, for an unknown cause. So the zero of these shifts is unsure by about that much, and those from the blank were mostly more negative than the measured ones.", "threshold_shift_of_all_cells_V": {"mean": -0.962, "standard_error": 0.072, "cells": 125, "mean_from_the_stack_with_no_layer": -0.69}, "r2SCAN": {"vacuum_step_hafnia_less_silica_eV": -0.952, "slab_gap_eV": 3.404, "highest_filled_state_shares": {"O": 0.68, "Si": 0.01, "Hf": 0.04, "Tl": 0.27, "Ti": 0.0}, "lowest_empty_state_shares": {"O": 0.21, "Si": 0.02, "Hf": 0.01, "Tl": 0.03, "Ti": 0.73}, "threshold_shift_V": -0.708, "largest_force_left_eV_per_angstrom": 0.355, "dopants": {"Ti": {"effective_coordination_number": 4.14, "oxygen_bond_angstrom": 1.851, "share_of_its_oxygens_on_Si": 0.44, "share_of_its_oxygens_on_Hf": 0.56}, "Tl": {"effective_coordination_number": 3.89, "oxygen_bond_angstrom": 2.731, "share_of_its_oxygens_on_Si": 0.41, "share_of_its_oxygens_on_Hf": 0.64}}, "Si_O_Si_bridges": 45, "oxygens_on_one_Si": 6, "O_O_bonds": 0}, "structure_from_the_learned_potentials": {"cell_angstrom": [10.5, 10.5, 29.0], "elements": "O O O O O O Si O O O O Si O Si O O O O O O Si Si O O O Si O O Si Si O O Si O O O Si Si O O O Si O Si O Si O O O O O Si Si Si O O Si Si O Si O Si O Si O O O Si O O O Si O Hf Hf O O Hf O Hf Hf O O Hf O O Hf O O O O O Hf Hf Hf O O O O O O Hf O Hf O O O Hf O Hf O Hf Hf Hf O O Hf O O O O O O Hf O O O O O O O O Hf O O O Hf Hf O O Hf Hf O O Tl O O O Tl Tl O O Tl Tl O O Ti Ti Tl", "tags": "011100101001001010101011100101000010110010110100011001110010010011011101122211221122222221111111222122221222111221111121211112221121122121222111111111111111111", "positions_angstrom": [[5.513, 0.102, 5.505], [9.512, 0.772, 9.752], [1.606, 4.699, 15.818], [6.659, 7.108, 10.035], [1.048, 9.253, 6.269], [4.401, 6.578, 8.394], [4.32, 3.705, 9.599], [0.268, 1.223, 5.464], [5.71, 1.313, 12.565], [9.171, 1.807, 7.45], [7.974, 6.078, 5.336], [4.801, 2.623, 12.32], [6.774, 4.021, 6.314], [9.333, 6.546, 8.078], [8.032, 0.488, 11.92], [2.059, 8.61, 8.582], [9.237, 6.541, 9.686], [5.366, 3.629, 8.396], [5.519, 4.074, 12.588], [2.837, 3.448, 8.956], [5.286, 7.591, 9.305], [8.251, 4.642, 6.115], [3.186, 5.563, 12.596], [8.597, 8.959, 10.359], [3.543, 2.692, 13.296], [6.03, 10.327, 8.519], [4.247, 4.987, 6.351], [6.221, 0.199, 10.084], [10.263, 1.562, 8.603], [2.55, 8.367, 10.15], [8.074, 7.434, 7.523], [4.642, 2.486, 6.097], [9.298, 1.867, 5.83], [9.106, 3.44, 5.393], [0.005, 10.247, 11.874], [2.879, 0.58, 6.004], [6.454, 0.156, 11.7], [1.723, 5.779, 11.882], [4.71, 0.629, 7.979], [7.489, 8.835, 5.409], [1.918, 0.57, 13.312], [4.408, 0.924, 6.389], [1.8, 7.118, 10.903], [1.51, 0.38, 11.757], [7.22, 0.104, 7.466], [4.694, 5.38, 12.029], [5.75, 8.758, 8.282], [9.016, 5.047, 7.504], [2.831, 7.26, 6.448], [1.663, 1.796, 10.942], [2.331, 9.75, 10.96], [1.318, 0.357, 6.385], [1.547, 7.996, 7.175], [1.604, 3.163, 10.026], [4.516, 5.093, 10.433], [1.425, 4.464, 10.958], [7.268, 7.373, 6.09], [4.265, 6.544, 6.771], [6.107, 9.225, 12.321], [5.257, 3.793, 6.783], [1.049, 0.831, 7.922], [5.566, 8.029, 13.319], [5.643, 7.14, 6.129], [7.098, 10.354, 5.854], [4.481, 2.549, 10.726], [4.157, 8.154, 10.318], [0.276, 7.023, 7.458], [9.171, 10.323, 10.986], [5.532, 6.667, 12.408], [0.248, 2.999, 9.171], [8.124, 0.929, 5.192], [8.171, 7.41, 10.583], [7.917, 1.727, 17.722], [0.432, 1.916, 23.377], [0.432, 7.171, 23.375], [5.685, 3.069, 23.799], [0.482, 10.012, 18.043], [7.455, 0.831, 19.475], [9.186, 8.321, 23.8], [9.183, 9.756, 22.272], [0.58, 0.998, 19.538], [8.908, 7.081, 19.402], [2.177, 8.319, 23.802], [7.432, 7.172, 23.38], [7.432, 0.667, 21.791], [3.932, 0.667, 21.789], [2.182, 4.505, 22.279], [5.683, 8.32, 23.808], [9.183, 5.878, 23.749], [5.635, 4.741, 20.212], [9.25, 9.9, 20.083], [3.786, 8.322, 16.993], [5.374, 8.755, 18.456], [2.349, 8.902, 18.384], [9.354, 8.779, 18.525], [7.582, 4.579, 18.03], [7.436, 3.393, 21.984], [3.932, 5.918, 21.794], [0.435, 5.91, 21.796], [9.626, 6.792, 15.095], [0.434, 3.384, 21.986], [3.932, 7.169, 23.38], [5.679, 0.629, 23.746], [2.181, 9.754, 22.27], [2.151, 10.081, 20.109], [0.432, 8.634, 21.977], [2.185, 5.877, 23.75], [5.684, 4.51, 22.274], [2.374, 2.162, 19.334], [4.024, 1.099, 19.768], [3.598, 7.751, 19.458], [5.682, 9.757, 22.276], [9.186, 4.507, 22.278], [7.348, 5.695, 19.595], [8.349, 4.887, 13.884], [9.172, 4.644, 20.137], [1.946, 3.518, 17.433], [5.673, 9.858, 20.126], [2.18, 3.066, 23.807], [0.649, 5.893, 13.053], [3.933, 3.392, 21.989], [0.788, 7.568, 18.592], [3.541, 4.658, 17.972], [3.998, 5.755, 19.582], [2.356, 2.089, 15.937], [9.181, 0.626, 23.744], [3.933, 8.64, 21.991], [0.432, 0.66, 21.792], [0.359, 2.131, 17.852], [9.23, 1.93, 19.859], [7.431, 5.919, 21.796], [3.956, 10.382, 18.217], [10.353, 4.757, 14.88], [9.183, 3.068, 23.804], [5.68, 5.878, 23.748], [4.17, 8.388, 13.979], [7.433, 1.923, 23.373], [0.315, 5.919, 19.677], [7.432, 8.641, 21.989], [2.181, 0.624, 23.742], [3.931, 1.919, 23.375], [9.179, 3.327, 18.262], [2.145, 5.128, 20.194], [7.408, 9.443, 18.14], [9.655, 1.089, 15.826], [5.786, 1.913, 19.538], [0.378, 4.641, 18.198], [0.485, 3.094, 13.791], [4.093, 6.1, 15.729], [4.449, 10.364, 15.382], [6.751, 7.662, 14.401], [8.434, 7.047, 12.112], [1.406, 8.165, 14.259], [8.904, 3.882, 11.699], [9.362, 3.595, 16.158], [5.908, 6.875, 18.765], [2.016, 2.238, 14.188], [8.267, 6.658, 13.925], [6.616, 3.344, 16.117]]}, "structure_after_r2SCAN": {"cell_angstrom": [10.5, 10.5, 29.0], "elements": "O O O O O O Si O O O O Si O Si O O O O O O Si Si O O O Si O O Si Si O O Si O O O Si Si O O O Si O Si O Si O O O O O Si Si Si O O Si Si O Si O Si O Si O O O Si O O O Si O Hf Hf O O Hf O Hf Hf O O Hf O O Hf O O O O O Hf Hf Hf O O O O O O Hf O Hf O O O Hf O Hf O Hf Hf Hf O O Hf O O O O O O Hf O O O O O O O O Hf O O O Hf Hf O O Hf Hf O O Tl O O O Tl Tl O O Tl Tl O O Ti Ti Tl", "tags": "011100101001001010101011100101000010110010110100011001110010010011011101122211221122222221111111222122221222111221111121211112221121122121222111111111111111111", "positions_angstrom": [[5.513, 0.102, 5.505], [9.484, 0.817, 9.756], [1.595, 4.127, 15.363], [6.664, 7.114, 10.034], [1.048, 9.253, 6.269], [4.401, 6.578, 8.394], [4.314, 3.691, 9.594], [0.268, 1.223, 5.464], [5.699, 1.302, 12.554], [9.171, 1.807, 7.45], [7.974, 6.078, 5.336], [4.77, 2.608, 12.308], [6.774, 4.021, 6.314], [9.333, 6.546, 8.078], [8.038, 0.467, 11.917], [2.059, 8.61, 8.582], [9.23, 6.542, 9.685], [5.366, 3.629, 8.396], [5.488, 4.054, 12.574], [2.837, 3.448, 8.956], [5.287, 7.592, 9.309], [8.251, 4.642, 6.115], [3.172, 5.574, 12.551], [8.597, 8.985, 10.271], [3.501, 2.687, 13.267], [6.03, 10.327, 8.519], [4.247, 4.987, 6.351], [6.228, 0.215, 10.076], [10.263, 1.562, 8.603], [2.544, 8.373, 10.153], [8.074, 7.434, 7.523], [4.642, 2.486, 6.097], [9.298, 1.867, 5.83], [9.106, 3.44, 5.393], [0.016, 10.229, 11.818], [2.879, 0.58, 6.004], [6.457, 0.147, 11.688], [1.69, 5.78, 11.859], [4.71, 0.629, 7.979], [7.489, 8.835, 5.409], [1.919, 0.605, 13.268], [4.408, 0.924, 6.389], [1.771, 7.138, 10.906], [1.511, 0.398, 11.731], [7.22, 0.104, 7.466], [4.684, 5.371, 12.006], [5.75, 8.758, 8.282], [9.016, 5.047, 7.504], [2.831, 7.26, 6.448], [1.644, 1.794, 10.88], [2.348, 9.766, 10.943], [1.318, 0.357, 6.385], [1.547, 7.996, 7.175], [1.587, 3.173, 9.997], [4.533, 5.079, 10.416], [1.425, 4.483, 10.908], [7.268, 7.373, 6.09], [4.265, 6.544, 6.771], [6.135, 9.204, 12.282], [5.257, 3.793, 6.783], [1.049, 0.831, 7.922], [5.558, 8.022, 13.275], [5.643, 7.14, 6.129], [7.098, 10.354, 5.854], [4.482, 2.528, 10.71], [4.151, 8.142, 10.319], [0.276, 7.023, 7.458], [9.174, 10.318, 10.959], [5.548, 6.641, 12.387], [0.241, 3.017, 9.127], [8.124, 0.929, 5.192], [8.179, 7.443, 10.57], [7.709, 1.431, 17.306], [0.246, 1.605, 22.945], [0.246, 6.86, 22.943], [5.499, 2.758, 23.366], [0.292, 9.698, 17.598], [7.259, 0.489, 19.034], [9.0, 8.01, 23.368], [8.997, 9.445, 21.839], [0.349, 0.642, 19.122], [8.726, 6.766, 18.963], [1.991, 8.008, 23.369], [7.246, 6.861, 22.948], [7.246, 0.356, 21.358], [3.746, 0.356, 21.356], [1.996, 4.194, 21.846], [5.497, 8.009, 23.376], [8.997, 5.567, 23.317], [5.457, 4.446, 19.79], [9.096, 9.573, 19.633], [3.559, 7.966, 16.601], [5.168, 8.429, 18.003], [2.151, 8.583, 17.962], [9.174, 8.445, 18.058], [7.388, 4.277, 17.619], [7.25, 3.082, 21.552], [3.746, 5.607, 21.361], [0.249, 5.598, 21.364], [9.516, 6.607, 15.131], [0.248, 3.073, 21.554], [3.746, 6.858, 22.948], [5.493, 0.318, 23.313], [1.995, 9.443, 21.838], [1.965, 9.774, 19.679], [0.246, 8.322, 21.545], [1.999, 5.565, 23.318], [5.498, 4.198, 21.842], [2.215, 1.854, 18.947], [3.857, 0.756, 19.343], [3.424, 7.465, 19.064], [5.496, 9.446, 21.844], [9.0, 4.196, 21.845], [7.163, 5.399, 19.169], [8.327, 4.877, 13.644], [9.005, 4.325, 19.692], [1.828, 3.158, 17.214], [5.471, 9.544, 19.685], [1.994, 2.755, 23.374], [0.619, 5.823, 13.032], [3.747, 3.081, 21.557], [0.604, 7.258, 18.2], [3.424, 4.379, 17.574], [3.83, 5.48, 19.188], [2.324, 1.746, 15.792], [8.995, 0.315, 23.312], [3.747, 8.329, 21.559], [0.246, 0.349, 21.36], [0.174, 1.842, 17.501], [9.01, 1.601, 19.451], [7.245, 5.608, 21.364], [3.768, 10.063, 17.772], [10.215, 4.582, 14.669], [8.997, 2.757, 23.371], [5.494, 5.567, 23.316], [4.139, 8.427, 13.832], [7.247, 1.612, 22.941], [0.125, 5.601, 19.232], [7.246, 8.33, 21.557], [1.995, 0.313, 23.31], [3.745, 1.608, 22.942], [8.985, 3.009, 17.856], [1.954, 4.781, 19.735], [7.221, 9.128, 17.726], [9.407, 0.849, 15.278], [5.596, 1.592, 19.102], [0.2, 4.393, 17.679], [0.266, 2.944, 13.496], [4.07, 5.737, 15.461], [4.465, 10.592, 15.174], [6.713, 7.651, 14.386], [8.45, 7.185, 12.115], [1.726, 8.288, 14.189], [8.804, 3.687, 11.546], [9.148, 3.292, 15.775], [5.712, 6.555, 18.325], [1.901, 2.36, 14.139], [8.234, 6.642, 13.882], [6.395, 3.058, 15.787]]}, "run_times": ["melt and quench of 2 cells with the learned potential PET-MAD, 64 runs (159 atoms): 1,997 to 5,311 s each on 4 vCPUs (AMD EPYC, Intel Xeon).", "r²SCAN relaxation, 125 runs (159 atoms): 112 to 1,273 s each on 16 vCPUs (AMD EPYC, Intel Xeon).", "HSE06 single point, 4 runs (159 atoms): 459 to 720 s each on 16 vCPUs (AMD EPYC)."]}